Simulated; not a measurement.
{"step": "Co(CH2CHCH2)(CO)3* → Co(CO)3* + CH2CHCH2*", "covered_by": "CH2CHCH2*, 9 in the cell, or 6.1 a nm²", "face": "CoSi₂(111)", "about": "Part of a network of reactions for the thermal atomic layer deposition of CoSi2 on itself. The slab was cut from the crystal at rev-vdW-DF2's lattice (a = 5.349 Å), and is 10.7 Å thick, with its lowest 50% of atoms held and Si outermost. In rev-vdW-DF2 it had the lowest surface energy of 18 endings of 9 low-index faces that aren't polar, each in its smallest cell, at chemical potentials midway between those of the film's equilibria with its two neighbouring solids. In rev-vdW-DF2's tests of this slab with Cl, CO and an adatom, a finer k-mesh than the energies' moved an energy of adsorption by up to 0.02 eV (1.6%), a wider cell (where the site was the same) by 0.01 eV (1.2%), and more held layers by 0.09 eV (7.5%), where the percentages are of those energies' mean size.", "method": "Plane-wave PAW DFT in our DFT code. rev-vdW-DF2 made the structures and vibrations, from starts that learned potentials proposed, and r²SCAN+rVV10, optB88-vdW and RPBE are single points on those structures. optB88-vdW is close kin to rev-vdW-DF2, so their agreement shows little. RPBE has no dispersion, so it binds large fragments too weakly, to the slab and to each other. A star marks what is adsorbed. Energies are electronic, with no zero-point energy unless they say so. PET-MAD ran with D3 dispersion. The slab is Co48Si96, with its lowest 72 atoms held, in a cell of 1.49 nm² by 32.5 Å, with a dipole correction. Its k-mesh is 2×2 shifted for structures and 3×3 shifted for energies, which are extrapolated from a Gaussian smearing of 0.2 eV. Each energy had a search for lower electronic states. rev-vdW-DF2's also tested for a magnet, and the other methods have spin only where it found one. In a bond or a structure the slab's atoms are marked (s) and the layer's (l), and z is from the slab's highest atom under the layer alone. Atoms count as bonded within 1.22 times the sum of their covalent radii plus 0.1 Å, and hollows of different stacking aren't told apart. Wavenumbers are with the slab held still, so by the reduced mass the stretch of a bond to one of its atoms is too low, by up to about half where that atom is much the lighter. The layer is held still too, so the stretch of a heavy atom's bond to one of its light atoms can be several times too low. The layer's copies are spectators, and whatever the equation names is added to them. Every structure has that same count, which stay whole on the slab but are arranged anew, and its energy is taken against the layer alone, as its own search arranged it, which needn't be the lowest way. What is added can squeeze the spectators into the rest of a small cell, which can cost more than on a wide face at this coverage. Only a metal atom that is added, bare or in a complex, may bond to spectators, and not if one of its ligands is their like. Any other bond to one counts as another species, and so as another step. Whether such a layer would form, or last at a process's temperature, isn't tested here. Each reactant and product is at its lowest found, in a cell of its own with the whole layer. But Co(CH2CHCH2)(CO)3* was sought by landing the free molecule, so a lower form may lie behind a barrier. A path may pass through such a form, and the values still count from the given one.", "the_layer_alone_in_rev-vdW-DF2": {"copies_by_their_bonds": {"C to 1 Si": 6, "C to 1 Co; C to 1 Si (×2)": 3}, "it_rebuilds_the_face": "It moves atoms of the slab by up to about 0.9 Å."}, "search": "The learned potential PET-MAD began 64 scans, tried tops in 96 further arrangements of the spectators, and refined the lowest.", "known_errors": ["Against 15 barriers of small molecules on Ru, Rh, Ir and NiAl, derived from measurements (three are those of functionals that match molecular beams, one of them RPBE), the mean absolute error was 0.41 eV (46% of the mean size) in rev-vdW-DF2, 0.50 (55%) in r²SCAN+rVV10, 0.35 (39%) in optB88-vdW and 0.16 (18%) in RPBE. On average rev-vdW-DF2 put the 7 from the gas 0.56 eV (77%) too low, the 5 splittings on the surface 0.29 eV (31%) too low and the 3 recombinations 0.28 eV (22%) too high. In rev-vdW-DF2, 29 differences between them of over 0.2 eV (0.87 on average) were 58% off, and 86% had the right sign. So rev-vdW-DF2 missed our pass mark (0.2 eV and 25%, with differences under 50% off and 85% right in sign). RPBE met it. Trends between faces are barely tested. No measured case had a halogen, a precursor or a large ligand, or was on Mo or a silicide.", "In all 26 whole reactions that were checked against tabulated enthalpies (of metal halides, carbonyls and RuO₄), all four methods put the way from the gaseous precursor to the film too far uphill, by a mean 1.6 to 1.9 eV a molecule (47% to 57% of the mean size). Their spread doesn't show this error, and how it's shared among the steps is unknown.", "That check is of clean faces. Among spectators only two values were checked, water's binding among O on Ru and CO's barrier to burning among O on Rh (with 0.44 of a layer, against the measured 0.5), and the mean absolute error was 0.18 eV (20% of the mean size) in rev-vdW-DF2, 0.33 (37%) in r²SCAN+rVV10, 0.18 (21%) in optB88-vdW and 0.27 (30%) in RPBE. These are too few for a pass.", "A lower arrangement may exist. A fragment that is no step's reactant has seldom had such a start.", "Of 161 random states and tops on covered faces, a search twice as long from another seed found one lower by over 0.1 eV for 29 (18%), by 1.12 eV at most, and only a higher one for 25. It found one for 1 of the 2 that had none.", "In 14 random cases with no spin in the narrower cells, VASP's r²SCAN+rVV10 gave the saddles' heights over their two ends within 0.008 eV of this program's on average (1.0% of their mean size), and 0.04 eV at worst."], "outcome": "Its barrier is unknown, which doesn't show that the step is slow. The search with the potential found no path from these reactants to these products. That may mean that the layer leaves it no room or reacts with it, or only that the search failed.", "doubts": ["Some of these results are doubtful; see the notes after them."], "notes_on_the_results": {"doubts": ["Co(CH2CHCH2)(CO)3*, with the layer, moves an atom of the slab by about 0.91 Å, so it doesn't simply lie on the face as that was cut."]}, "run_times": ["a search for a fragment's layers with the learned potential PET-MAD (256 atoms): 11,998 s on 16 vCPUs (Intel Xeon).", "anneals by molecular dynamics, and relaxations with a learned potential, and not DFT (216 atoms): 170 s on one shared H100.", "relaxations with a learned potential, and not DFT (216 atoms): 2 s on one shared H100.", "rev-vdW-DF2 relaxation of a slab in our DFT code, 4 runs (216 atoms): 300 to 627 s each on 16 vCPUs (AMD EPYC, Intel Xeon).", "rev-vdW-DF2 single point on a slab in our DFT code, with a search for lower electronic states (216 atoms): 610 s on 32 vCPUs (Intel Xeon).", "a search for a fragment's poses with the learned potential PET-MAD (159 atoms): 2,189 s on 16 vCPUs (AMD EPYC).", "a search for a step's saddles with the learned potential PET-MAD, 2 runs (159 to 231 atoms): 5,048 to 9,542 s each on 16 vCPUs (AMD EPYC).", "a search for a fragment's poses among spectators with the learned potential PET-MAD (231 atoms): 2,801 s on 16 vCPUs (Intel Xeon)."]}